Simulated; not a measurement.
{"formula": "LaZn", "space_group": "Pmma", "property": "orbital make-up of the electronic states", "method": {"name": "r²SCAN, with Löwdin's projections of the states", "program": "our DFT code", "known_error": "In our tests on 61 crystals, our DFT code and VASP agreed within 0.05 eV on a centre and 1 point on a share nine times in ten, but another choice of orbitals often changes a share by 10 to 60% of itself, and typically moves a centre by 0.1 eV, or by 0.3 for an early metal's d and 0.7 for a metal's p."}, "notes": ["Our DFT code projects the states on free atoms' orbitals, made orthogonal by Löwdin's method, and our own script averages over energy, so counts and shares are approximate.", "A shell's centre is the mean energy of the middle 80% of its filled states, over all its element's atoms, and its marks are the means around their 10% and 90% points. Its count includes its share of the bonds, so a formally empty shell has one too.", "In our tests against measurement (in arXiv:1505.05245 and arXiv:2007.11150), r²SCAN put the d states of Zn and Cd 1.6 to 3.2 eV too high.", "Energies are from the Fermi level, and states are counted down to −12 eV, or −17 for La 5d and Zn 3d. A shell may have gaps between its marks, so its centre is a mean and needn't be a level. Weight in a distant band can pull a mark far out, and the centre too.", "Densities of states are of both spins, and are converged to about 5%, except beside narrow peaks and in dips. Those at the Fermi level are averaged over about 0.1 eV, so beside a steep edge they take in its tail.", "The rest of the states lies in shells that aren't named, such as most elements' outer s, or in no orbital, as between the atoms. Most metals' empty p shells aren't projected on, so their neighbours' counts and shares take in part of that weight.", "The d shell of La is wide enough to take in part of the neighbours' states, so its weight in the filled states and at the Fermi level can be too high.", "The f shell of La is empty in the free atom, so its count is mixed in from other states, and its weight in the filled states and at the Fermi level depends much on the projection."], "structure": {"cell": {"a": 5.202, "b": 3.732, "c": 5.363}, "sites": [["La", "2e", 0.25, 0, 0.2194], ["Zn", "2f", 0.25, 0.5, 0.7003]], "relaxed_in": "r²SCAN", "starting_structure": "a calculated one from the Open Quantum Materials Database"}, "values": {"filled_shells": {"La 5d": {"electrons_per_atom": 2.7, "centre_eV": -1.6, "lower_mark_eV": -4.4, "upper_mark_eV": -0.2}, "La 4f": {"electrons_per_atom": 0.2, "centre_eV": -0.96, "lower_mark_eV": -3.9, "upper_mark_eV": -0.1}, "Zn 3d": {"electrons_per_atom": 9.9, "centre_eV": -7.19, "lower_mark_eV": -7.3, "upper_mark_eV": -7.1}}, "states_at_the_fermi_level_per_eV_per_atom": 0.99, "mean_states_per_eV_per_atom_in_ranges_from_the_fermi_level": {"−1.5 to 0 eV": 0.84, "−0.3 to 0 eV": 0.79, "0 to 0.3 eV": 1.1, "0 to 1.5 eV": 1.03}, "shares_at_the_fermi_level_percent": {"La 5d": 74, "La 4f": 8, "Zn 3d": 1, "the rest": 17}, "states_at_the_fermi_level_per_eV_per_atom_of_its_element": {"La 5d": 1.47, "La 4f": 0.15, "Zn 3d": 0.019}}, "ground_state": {"method": "r²SCAN", "program": "our DFT code", "energy_above_hull_meV_per_atom": 0, "magnetic_order": "none"}, "notes_on_the_results": {"notes": ["Within 1.5 eV of the Fermi level the density of states, per eV and atom and averaged over about 0.1 eV, is highest (1.71) at +1.20 eV. Within 1.5 eV of the Fermi level it is lowest (0.28) at +0.60 eV."]}, "run_times": {"this_property": ["Our DFT code, r²SCAN single point with density of states (4 atoms, 490 k-points, 2,808-point k-mesh for the density of states): 32 s on 4 vCPUs (AMD EPYC)."]}}